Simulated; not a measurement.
{"film": "amorphous In–Ge oxide (In:Ge = 5:1)", "defect": "a proton", "series": "Protons in whole cells of amorphous oxides, from film to film", "method": "Plane-wave PAW DFT in our DFT code, at the one k-point (¼, ¼, ¼) and at the film's own fixed lattice. r²SCAN found the structures, with the middle of a smooth cutoff at 330 eV in the searches and then at 540 eV. HSE06, DD-PBE0 and HISS are single points at those structures, at 510 eV. DD-PBE0 has 1/ε∞ = 0.26 of exact exchange, by the film's calculated ε∞, and HISS is a double range-separated hybrid. An even number of electrons was relaxed without spin, and then tested for a lower magnetic state in r²SCAN, but not in the hybrids. \"HSE06, relaxed\" has each structure converged again in HSE06. The search alone was at the k-point (½, ½, ½). A site is named by the metals about its O in the perfect film. The proton was relaxed from three starts on every O, and from more on the lower ones, with no anneal of the film. The hydride was relaxed in holes throughout the cell, and again about the lowest. A minimum or a hop wasn't kept if its atoms that move over 0.5 Å are 20 or more, and form a chain across the cell, and so join their own images. A glass can relax for good when it's disturbed. So at low or limiting minima the defect was undone and the film relaxed, and any gain of over 0.05 eV was added back there, and at each minimum that is nearer to that film than to the first. That test can miss a gain, so a low site may still owe some of its depth to one. It can also find a gain that a form hadn't taken, which puts that form too high. At −1, H was also searched throughout the cell as a hydroxyl beside two electrons that metals trap, mostly by drawing two metals together as the O between them made way, or by making room for a lone pair on any Sn, Sb or Ge. That search was at (¼, ¼, ¼), and passed over any form whose undoing left the glass itself lower. Each such form has its own correction for images. It had no hops, so how fast it arises is unknown. The table's energies are r²SCAN single points at 540 eV on the search's structures. An O's lowest minimum may also be one that the search for hops came upon, and the low sites were searched hardest. The cell's lowest were relaxed again at 540 eV. A formation energy has the Fermi level at the same method's conduction edge, with the atoms at rest, counts O from ½O₂ and H from ½H₂, and has Kumagai and Oba's correction for a charge's images, as the mean over the cell's converged structures at that charge. The level is the Fermi level at which the lowest forms that were found at the two charges tie, wherever they lie in the cell. It's counted from that edge, so one in the gap is negative. Lengths, charges and harmonic wavenumbers are r²SCAN's. A metal counts as bonded to O and to H within 2.65 and 2.45 Å for In and 2.35 and 2.1 Å for Ge. A bond to O is broken or made if it passes that by 0.15 Å on both sides.", "film's_making": "The film is modelled by 6 cubic and periodic cells of 155 atoms, with no surface and no hydrogen of their own. They're fully oxidised (In at +3, Ge at +4), so no cation dopes them, and they have no carriers. A learned potential cooled each from a melt, at 30 K/ps from 1,900 to 700 K, at no pressure. Its cations began mixed at random, and cells so small can't show whether they would separate. 1 more of this film's cells was dropped for beginning to crystallise. r²SCAN relaxed the cells to zero pressure, though a cube keeps a shear stress, mostly of 1 to 2 GPa, and aged them: it put a vacancy (neutral, and +2) or a proton at each O, or a hydride beside each metal atom, relaxed, undid that and relaxed again, and kept forms that were over 0.04 eV lower with no O–O or metal–metal bond. A wider search can still find lower ones. A sputtered or ALD film isn't made so, and its structure may differ.", "known_errors": "The following tests are of the same methods in amorphous In–Ga–Zn oxides, and not in this film. In six cells of different compositions, r²SCAN's search for the proton went on with more starts at every O and about 70% more hops, which lowered the lowest site in one, by 0.06 eV. An anneal by a learned potential, of 32 ps at up to 900 K, then led to a deeper site in two, by 0.12 and 0.18 eV (9 and 15% of the long-range barrier), or in all six, by up to 0.5, if changes that span the cell count. None of those cells was of lowered density. Some of a site's depth in a hybrid may be a gain of the film's that r²SCAN lacks. The remaining tests were of defects at single sites in such films. Forms in five compositions were relaxed again in cells eight times as large, in r²SCAN at the lower cutoff and with no new search. Some bare vacancies then gave their electrons to the band, and fell by 0.4 to 1.5 eV (30% of r²SCAN's gap or more), so the small cell can hold forms that a film wouldn't. They were all three neutral ones whose filled level lay within 0.3 eV of the conduction edge, three of 13 from there to 0.7, and seven of nine at +1 within 0.6, but none of 13 deeper forms. With electrons kept at the defect, 39 levels moved by 0.05 eV (root mean square; 4% of that gap), and 81 formation energies by 0.06, but 20 others, in which more than five atoms move over 0.5 Å, by 0.18 (15%). At the same structures, 16 r²SCAN levels differed in VASP by 0.04 eV, and 40 formation energies by 0.07 (root mean squares; 3 and 5% of the gap). From each method's conduction edge, 29 levels lay on average 0.57 eV higher in r²SCAN than in the RPA with G₀W₀'s edge, and 0.40 higher in HSE06 (19 and 14% of G₀W₀'s gap). DD-PBE0's and HISS's differed from the RPA's by 2 and 5% of it (root mean squares), though their gaps are 17% wider. Those tests were made before the hydroxyl was searched at −1. With about twice the starts its energy stayed within 0.05 eV at 17 of 24 sites, fell at six, by up to 0.3 eV (about 25% of r²SCAN's gap), and rose at one, by 0.4. A site then also starts from the whole cell's other minima, which lowered about one in eight, by a median of 0.3 eV and up to 1.2. Others may be missed by as much. In cells eight times as large, 20 forms with two electrons trapped beside one H were relaxed again too. Five of the nine whose filled level lay over r²SCAN's conduction edge or within 0.3 eV of it gave them to the band, but none of 11 deeper ones. With their electrons kept, their levels moved by 0.05 eV (root mean square; 3% of r²SCAN's gap). With the hydroxyl, 13 r²SCAN levels differed in VASP by 0.02 eV (2% of the gap), and 11 lay on average 0.57 eV over the RPA's, HSE06's 0.36 over, DD-PBE0's 0.04 under and HISS's 0.06 over (19, 12, 1 and 2% of G₀W₀'s gap). The correction for images puts its whole charge at the H, which by a model of two point charges lowers its level by about 0.02 eV. ", "lab_check": "Nothing that this method gives for defects in this film has been checked against measurements. Against six measured amorphous oxides with Sn or Mg, HSE06's gaps were on average 31% too narrow, and HISS's and DD-PBE0's 12 and 15% off (root mean squares). What follows is of the same method in oxides of In, Ga and Zn alone. We found no measured thermodynamic level or formation energy of this defect in an amorphous film, so those and their trends with composition are unchecked. r²SCAN and HSE06 make H a shallow donor in crystalline ZnO, In₂O₃ and β-Ga₂O₃, as H or muonium is observed to be, while DD-PBE0 and HISS put its (+1/−1) level 0.3 eV under β-Ga₂O₃'s conduction edge. In dense amorphous InGaZnO₄ each method makes the lowest H⁺ stabler than the lowest H⁻ up to the conduction edge, in all eight cells, and in HSE06 no neutral atom was stable at any of 58 sites, as measured carriers and muons imply. A hydroxyl beside two trapped electrons, which was searched after that check, is stabler than the cell's lowest H⁺ at the edge in one of them in DD-PBE0 and HISS, and in none in r²SCAN or HSE06. With no bar set, H⁻'s filled level there (at the 50 or so sites where it stood out from the valence band) was on average 27% shallower in HSE06 than a measured state that grows with H but may be OH's, and 3 to 6% deeper in HISS and DD-PBE0. Five of hydrogen's harmonic wavenumbers in crystalline ZnO and In₂O₃ were 5.3% from measured ones in r²SCAN (root mean square, with the stretches' anharmonicity taken out), which just misses our bar of 5%. HSE06's gap of amorphous InGaZnO₄ is 21% under measured ones, and DD-PBE0's and HISS's are 8 to 9% over.", "cell": {"name": "cell 2", "atoms": "In50 Ge10 O95", "side_Å": 12.72, "film's_density_g/cm³": 6.45, "defects_per_cm³": "5e+20"}, "table_in_r²SCAN": {"columns": "the O and its metals; and at its lowest minimum, H's distances to that O and to the next in Å, the furthest move of an atom of the film in Å, and the energy. Energies are in eV, over the table's lowest.", "rows": ["60 In3 0.977 2.00 0.7 1.19", "61 In2Ge 1.011 1.60 1.5 1.16", "62 InGe2 0.981 2.13 0.4 2.66", "63 In4 1.040 1.45 0.5 0.87", "65 In3 0.971 1.91 0.8 0.82", "66 In3 0.973 1.96 0.9 0.58", "67 In3Ge 1.054 1.48 0.9 1.80", "69 In4 0.976 1.85 0.7 1.27", "70 In3 0.981 2.15 0.3 0.79", "72 In4 1.032 1.51 1.6 0.43", "75 In4 0.991 1.63 0.7 1.63", "76 In3 0.973 2.28 1.1 0.75", "77 In3 1.018 1.55 0.3 0.70", "78 In2Ge 1.020 1.77 0.6 1.70", "79 In4 0.993 1.80 0.5 1.27", "80 In3 0.969 2.50 0.2 0.89", "81 In2Ge 0.971 2.58 0.3 1.70", "82 In3Ge 0.981 1.96 1.2 0.98", "83 In3 0.975 2.20 1.3 0.77", "84 In3 0.986 1.94 0.3 0.99", "85 In3 0.971 2.26 1.1 1.03", "86 In3Ge 1.013 1.53 0.5 1.71", "87 In2Ge 1.061 1.42 0.5 1.13", "88 In4 0.981 1.89 0.6 1.12", "89 In2Ge 1.008 1.63 0.8 1.39", "90 In4 0.982 2.00 0.6 1.52", "91 In3 1.000 1.57 0.8 0.15", "92 In3Ge 0.989 1.78 0.6 1.52", "93 In4 0.983 1.76 0.4 1.21", "94 In4 1.069 1.40 0.6 1.22", "96 In3 0.988 2.00 0.5 0.95", "97 In2Ge 0.979 1.74 1.9 0.31", "98 In4 0.988 1.81 0.6 1.38", "99 In3Ge 0.982 2.02 0.8 1.47", "101 In3Ge 0.979 2.33 1.3 0.97", "102 In3 0.974 2.07 0.3 0.61", "103 In3Ge 0.975 2.27 1.4 1.05", "104 In4 0.972 2.04 0.6 0.91", "105 In2Ge 0.973 2.28 0.6 1.31", "106 In3Ge 1.006 1.50 0.8 2.01", "107 In2Ge 1.027 1.60 0.3 1.93", "108 In4 0.993 1.72 0.5 0.79", "109 In4 0.985 1.96 0.8 1.37", "110 In4 0.998 1.64 1.0 0.75", "112 In3 0.995 1.78 0.3 0.78", "113 InGe 0.984 2.11 0.4 1.51", "114 In3 0.988 1.81 0.8 0.97", "115 In2Ge 1.025 1.53 1.4 1.08", "116 Ge2 1.002 1.53 1.5 0.54", "117 In3 1.007 1.57 0.4 0.26", "118 Ge2 1.017 1.76 0.4 2.16", "119 In4 1.015 1.53 0.8 1.41", "120 In3 1.005 1.70 0.2 0.77", "121 In2Ge 1.047 1.52 0.8 1.45", "122 In4 0.979 1.86 0.4 1.24", "123 In4 0.970 2.35 0.7 1.65", "125 In4 0.982 1.97 0.3 1.55", "126 In2Ge 1.000 1.83 0.7 1.06", "127 In2Ge 0.997 1.73 0.5 2.11", "128 In4 0.978 1.89 0.6 0.84", "130 In4 0.963 2.32 0.5 1.62", "131 In3Ge 1.061 1.42 0.6 1.61", "132 In4 1.040 1.52 0.5 1.30", "134 In3Ge 0.987 2.01 1.0 1.81", "135 In3 0.968 2.27 0.2 0.91", "136 In2Ge 0.974 2.14 0.6 1.29", "138 In3Ge 1.000 1.80 1.0 1.09", "140 In3 0.993 1.55 0.3 0.41", "141 In2Ge 1.004 1.53 0.4 1.94", "142 In4 0.993 1.78 0.9 0.90", "143 In3 0.973 2.11 0.4 0.42", "144 In4 0.975 1.93 0.6 1.27", "145 In2Ge 1.000 1.90 0.5 1.79", "146 In2Ge 1.013 1.64 1.0 1.47", "147 In4 0.975 2.13 1.4 0.76", "148 In4 0.968 2.08 1.5 1.10", "149 In4 0.977 1.89 0.6 1.25", "150 In4 1.006 1.70 0.9 1.03", "151 InGe2 0.968 2.10 0.7 1.16", "153 In3 0.974 2.23 0.4 1.07", "154 In2Ge 0.976 2.04 2.1 0.00"], "mean_eV": 1.15, "standard_deviation_eV": 0.48, "mean_by_metals_eV": {"In3": "0.77 at 25 sites", "In4": "1.16 at 30 sites", "In2Ge": "1.34 at 17 sites", "In3Ge": "1.46 at 11 sites"}}, "O_on_which_no_minimum_was_kept": {"In2Ge": 5, "In4": 1, "In3": 1}, "cell's_gap_eV": {"r²SCAN": 1.2, "HSE06": 2.17, "DD-PBE0": 2.95, "HISS": 3.1, "HSE06, relaxed": 2.23}, "lowest_at_charge_+1": [{"site": "O 154 (In2Ge)", "its_metals_in_the_perfect_film_(and_how_many_O_each_has)": "Ge at 1.77 Å (4 O), In at 2.17 Å (6 O), In at 2.24 Å (5 O)", "hydrogen_is": "a hydroxyl", "hydrogen": [{"nearest_O_Å": 0.975, "next_O_Å": 2.04, "between_those_O_Å": 2.98, "nearest_O's_metals": "In at 2.19 Å (5 O), In at 2.20 Å (6 O), In at 2.50 Å (6 O)", "Bader_charge_e": 0.6}], "H's_wavenumbers_cm⁻¹": [3544, 937, 756], "film's_change": {"furthest_move": "O by 2.07 Å", "move_over_0.5_Å": "13 O, 1 Ge and 4 In", "bonds_broken": "13 In–O and 1 Ge–O", "bonds_made": "9 In–O and 2 Ge–O"}, "formation_energy_eV": {"r²SCAN": -1.96}, "notes": ["Here or in a minimum beside it the film itself has relaxed for good, for which 0.38 eV, from the search, was added to every method's energy."]}, {"site": "O 154 (In2Ge)", "its_metals_in_the_perfect_film_(and_how_many_O_each_has)": "Ge at 1.77 Å (4 O), In at 2.17 Å (6 O), In at 2.24 Å (5 O)", "hydrogen_is": "a hydroxyl", "hydrogen": [{"nearest_O_Å": 0.975, "next_O_Å": 2.02, "between_those_O_Å": 2.96, "nearest_O's_metals": "In at 2.18 Å (5 O), In at 2.19 Å (6 O), In at 2.49 Å (6 O)", "Bader_charge_e": 0.6}], "H's_wavenumbers_cm⁻¹": [3541, 953, 748], "film's_change": {"furthest_move": "O by 2.07 Å", "move_over_0.5_Å": "11 O, 1 Ge and 4 In", "bonds_broken": "10 In–O and 1 Ge–O", "bonds_made": "9 In–O and 2 Ge–O"}, "notes": ["Here or in a minimum beside it the film itself has relaxed for good, for which 0.38 eV, from the search, was added to every method's energy."]}, {"site": "O 91 (In3)", "its_metals_in_the_perfect_film_(and_how_many_O_each_has)": "In at 2.08 Å (6 O), In at 2.10 Å (6 O), In at 2.20 Å (5 O)", "hydrogen_is": "a hydroxyl", "hydrogen": [{"nearest_O_Å": 0.972, "next_O_Å": 2.01, "between_those_O_Å": 2.64, "nearest_O's_metals": "In at 2.13 Å (5 O), In at 2.33 Å (6 O), In at 2.51 Å (6 O)", "Bader_charge_e": 0.61}], "H's_wavenumbers_cm⁻¹": [3626, 840, 721], "film's_change": {"furthest_move": "O by 1.70 Å", "move_over_0.5_Å": "3 O", "bonds_broken": "2 In–O", "bonds_made": "1 In–O"}, "formation_energy_eV": {"r²SCAN": -1.79, "HSE06": -1.69, "DD-PBE0": -1.36, "HISS": -1.43}, "notes": ["Converging it again in HSE06 moved an atom by 0.7 Å, to another structure, so that has no value."]}], "lowest_H⁻_at_charge_−1,_from_153_starts": [{"hydrogen_is": "H on metal", "hydrogen": [{"nearest_O_Å": 2.566, "its_metals": "In at 1.92 Å (5 O), In at 2.03 Å (5 O)", "Bader_charge_e": -0.44}], "H's_wavenumbers_cm⁻¹": [1216, 928, 738], "film's_change": {"furthest_move": "O by 1.38 Å", "move_over_0.5_Å": "6 O, 1 In and 1 Ge", "bonds_broken": "4 In–O", "bonds_made": "3 In–O and 1 Ge–O"}, "formation_energy_eV": {"r²SCAN": 1.23, "HSE06": 1.17, "DD-PBE0": 0.83, "HISS": 0.83, "HSE06, relaxed": 1.13}}, {"hydrogen_is": "H on metal", "hydrogen": [{"nearest_O_Å": 2.518, "its_metals": "In at 1.95 Å (5 O), In at 1.95 Å (6 O)", "Bader_charge_e": -0.45}], "H's_wavenumbers_cm⁻¹": [1208, 1060, 770], "film's_change": {"furthest_move": "O by 0.50 Å", "bonds_broken": "1 In–O"}, "formation_energy_eV": {"r²SCAN": 1.36, "HSE06": 1.28, "DD-PBE0": 0.94, "HISS": 0.92, "HSE06, relaxed": 1.22}}], "level_(+1/−1)_with_H⁻_alone_at_−1,_from_the_conduction_edge_eV": {"r²SCAN": 1.6, "HSE06": 1.52, "DD-PBE0": 1.18, "HISS": 1.21, "HSE06, relaxed": 1.48}, "methods_agree_on_its_sign": true, "lowest_hydroxyls_beside_two_trapped_electrons_at_charge_−1,_from_333_starts": [{"hydrogen_is": "a hydroxyl", "hydrogen": [{"nearest_O_Å": 0.989, "next_O_Å": 1.73, "between_those_O_Å": 2.7, "nearest_O's_metals": "In at 2.24 Å (6 O), In at 2.28 Å (6 O), In at 2.29 Å (5 O)", "Bader_charge_e": 0.62}], "trapped_electrons": {"of_the_highest_filled_level": "Ge with 3 O has 19% (and gains 0.82 e), In with 4 O has 10% (and gains 0.32 e)", "closest_of_those_metals": "Ge–In at 2.57 Å, against 3.34 in the perfect film"}, "H's_wavenumbers_cm⁻¹": [3230, 1081, 907], "film's_change": {"furthest_move": "O by 2.77 Å", "move_over_0.5_Å": "4 O and 2 In", "bonds_broken": "5 In–O and 1 Ge–O", "bonds_made": "3 In–O"}, "formation_energy_eV": {"r²SCAN": -0.01, "HSE06": -0.17, "DD-PBE0": -0.51, "HISS": -0.52, "HSE06, relaxed": -0.22}, "notes": ["It was relaxed from a minimum that the search at a single site met, and then tested and converged like the others.", "The film doesn't go back once this form is undone, but in r²SCAN stays 0.27 eV over where it began, which could hide a gain of its own."]}, {"hydrogen_is": "a hydroxyl", "hydrogen": [{"nearest_O_Å": 0.987, "next_O_Å": 1.89, "between_those_O_Å": 2.87, "nearest_O's_metals": "In at 2.20 Å (5 O), In at 2.27 Å (5 O), In at 2.49 Å (6 O)", "Bader_charge_e": 0.61}], "trapped_electrons": {"of_the_highest_filled_level": "Ge with 3 O has 28% (and gains 0.96 e)"}, "H's_wavenumbers_cm⁻¹": [3317, 1059, 870], "film's_change": {"furthest_move": "O by 1.70 Å", "move_over_0.5_Å": "1 O", "bonds_broken": "1 In–O and 1 Ge–O", "bonds_made": "1 In–O"}, "formation_energy_eV": {"r²SCAN": 0.13, "HSE06": 0.05, "DD-PBE0": -0.29, "HISS": -0.25, "HSE06, relaxed": 0.01}, "notes": ["The film doesn't go back once this form is undone, but in r²SCAN stays 0.80 eV over where it began, which could hide a gain of its own."]}, {"hydrogen_is": "a hydroxyl", "hydrogen": [{"nearest_O_Å": 0.972, "next_O_Å": 2.31, "between_those_O_Å": 3.22, "nearest_O's_metals": "In at 2.09 Å (5 O), In at 2.13 Å (5 O)", "Bader_charge_e": 0.61}], "trapped_electrons": {"of_the_highest_filled_level": "Ge with 3 O has 35% (and gains 1.06 e)"}, "H's_wavenumbers_cm⁻¹": [3633, 1038, 520], "film's_change": {"furthest_move": "Ge by 1.49 Å", "move_over_0.5_Å": "1 Ge and 2 O", "bonds_broken": "2 Ge–O", "bonds_made": "1 In–O and 1 Ge–O"}, "formation_energy_eV": {"r²SCAN": 0.41, "HSE06": 0.31, "DD-PBE0": -0.03, "HISS": 0.05, "HSE06, relaxed": 0.27}, "notes": ["Here, in r²SCAN, the highest filled level lies over the conduction edge or within 0.3 eV of it, so in a larger cell the band may take its electrons.", "The film doesn't go back once this form is undone, but in r²SCAN stays 0.97 eV over where it began, which could hide a gain of its own."]}], "that_level_with_the_lower_of_H⁻_and_a_hydroxyl_beside_two_trapped_electrons_eV": {"r²SCAN": 0.97, "HSE06": 0.85, "DD-PBE0": 0.51, "HISS": 0.53, "HSE06, relaxed": 0.81}, "methods_agree_on_that_one's_sign": true, "notes": ["The defect was undone at 62 minima of charge +1, and gains of up to 0.38 eV were added back at 28 of all 353."], "run_times": ["rough r²SCAN relaxations of a search, in our DFT code, 166 runs (155 to 156 atoms): 109 to 3,463 s each on 4 vCPUs (AMD EPYC, Intel Xeon).", "r²SCAN single points at the search's sites, with the search for lower states, in our DFT code, 5 runs (156 atoms): 17 to 128 s each on one H100.", "r²SCAN relaxation and single point, in our DFT code, 14 runs (155 to 156 atoms): 205 to 516 s each on 8 vCPUs (AMD EPYC, Intel Xeon).", "single points in HSE06, DD-PBE0, HISS, with the search for lower states, in our DFT code, 26 runs (155 to 156 atoms): 37 to 80 s each on one H100.", "HSE06 relaxation and single point, in our DFT code, 11 runs (155 to 156 atoms): 21 to 37 s each on one H100.", "single points in r²SCAN, HSE06, DD-PBE0, HISS, with the search for lower states, in our DFT code (155 atoms): 118 s on one H100.", "single points in HSE06, with the search for lower states, in our DFT code (155 atoms): 48 s on one H100.", "the whole cell's rough r²SCAN force constants, by finite differences, in our DFT code, 20 runs (156 atoms): 107 to 188 s each on one H100.", "r²SCAN saddle search and single point, in our DFT code, 15 runs (156 atoms): 184 to 809 s each on 8 vCPUs (AMD EPYC, Intel Xeon).", "HSE06 saddle search and single point, in our DFT code, 15 runs (156 atoms): 27 to 69 s each on one H100.", "the molecule H₂ in each method, in our DFT code (2 atoms): 46 s on one H200.", "r²SCAN force constants by finite differences, in our DFT code, 10 runs (156 atoms): 268 to 988 s each on 8 vCPUs (AMD EPYC, Intel Xeon)."]}